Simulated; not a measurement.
{"formula": "Mo2P3", "space_group": "P-6m2", "property": "optical response and colour of a metal", "method": {"name": "r²SCAN", "program": "dft", "known_error": "In our tests on 21 metals, its reflectance near 633 nm missed the measured one by 4 percentage points in the median, but by 19 to 28 in copper, TiN and AuAl₂, and in an earlier test by 38 in VN."}, "notes": ["The spectrum is that of independent particles, without local fields or spin–orbit coupling. The free electrons' damping isn't calculated, but taken as 0.1 eV. The transitions between bands are smeared by 0.1 eV, and their lifetimes, which would smooth peaks and dips, are left out.", "A reflectance is a flat surface's at normal incidence, and the colour is that of its mirror reflection in daylight. They and ε are means over polarisations. The film is free-standing and has that mean ε, and the sunlight is AM1.5G. The sphere is far smaller than the wavelength, and a value for a range is a mean over photon energy. The dip is the lowest clear local minimum from 390 to 750 nm, and its place is only rough.", "The lowest plasmon is taken as the first energy at which ε₁ rises through zero with an ε₂ under 2, or under 5 if that zero is sharp. The strongest peak of energy loss can lie far higher. Over 8 eV ε₁ often grazes zero, so the plasmon can be many eV wide, and another zero could have counted. Its energy hasn't been tested against measurement."], "caution": "The crystal's structure or ground state is in some doubt; see the notes after the results.", "structure": {"cell": {"a": 3.313, "c": 8.195}, "sites": [["Mo", "2g", 0, 0, 0.1901], ["P", "1c", "1/3", "2/3", 0], ["P", "2h", "1/3", "2/3", 0.3675]], "relaxed_in": "r²SCAN", "starting_structure": "a calculated one from the Open Quantum Materials Database"}, "values": {"unscreened_plasma_energy_of_free_electrons_eV": 2.73, "least_unscreened_plasma_energy_over_polarisations_eV": 0.86, "polarisation_of_plasmon_and_onset": "across c", "lowest_plasmon_eV": 9.22, "interband_onset_eV": null, "reflectance_percent": {"450 nm": 44, "550 nm": 41, "633 nm": 45, "650 nm": 46}, "permittivity_at_633_nm": {"ε1": 12, "ε2": 15}, "dip_in_reflectance": {"wavelength_nm": 530, "reflectance_percent": 41}, "interband_ε2": {"0.5 eV": 4.1, "0.75 eV": 7.8, "1 eV": 10, "1.25 eV": 11, "1.5 eV": 11, "2 eV": 14, "3 eV": 14, "5 eV": 18}, "colour_CIELAB": {"L*": 71, "a*": 2, "b*": -2, "C*": 3}, "sunlight_absorbed_by_an_opaque_piece_percent": 56, "daylight_through_a_10_nm_film_percent": 30, "width_of_hyperbolic_range_eV": 0.2, "absorption_of_a_small_sphere_in_water_um2_per_um3": {"400 to 700 nm": 7.6, "700 to 1350 nm": 3.2}, "mean_interband_ε2_from_800_to_2500_nm": 9.1}, "ground_state": {"method": "r²SCAN", "program": "dft", "energy_above_hull_meV_per_atom": 10, "magnetic_order": "none"}, "notes_on_the_results": {"notes": ["The free electrons' plasma energy is 2.73 eV (3.3 across c and 0.9 along c). The plasmon is given for light polarised across c, where the crystal conducts best. That polarisation's ε₁ first rises through zero at 0.63 eV, but with an ε₂ of 12 that is too damped to count as a plasmon. The lowest zero that is sharp, or has little loss, is the plasmon at 9.22 eV.", "Up to 8 eV, the mean ε₂ of the transitions between bands has local peaks of 18 at 1.8 eV, 19 at 3.4 eV and 22 at 4.6 eV. For light polarised across c, the ε₂ of the transitions between bands is already over 1 at 0.3 eV, the lowest energy that is looked at, so no onset is given. A clear window, in which it stays under 1 just above the plasmon, is looked for only where the plasmon lies under 5 eV.", "The absorption of a small sphere of it in water has no strong, clear peak between 0.5 and 5 eV, but rises to 34 μm² per μm³ by 5 eV. The sphere's plasmon needs ε₁ near −3.5 and a small ε₂.", "From 0.3 eV, the lowest energy that is looked at, to 0.50 eV the crystal is hyperbolic: ε₁ is negative for one polarisation and positive for another, and in both larger in size than ε₂. The loss matters least at 0.31 eV, where ε is −75 + 35i across c and 18 + 7.9i along c. Its upper end is set by the negative ε₁, and just beyond it ε is −13 + 14i across c.", "The remaining notes are on the crystal's structure and ground state.", "Learned potentials relaxed some other structures of this formula and put them higher, and DFT didn't calculate them, so one may still be lower."]}, "run_times": {"this_property": ["r²SCAN single point with independent-particle optics (5 atoms, 1,014 k-points, 57 bands, k·p interpolation between the k-points): 34 s on 4 vCPUs (AMD EPYC)."]}}